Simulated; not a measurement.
{"formula": "Zr6AgZn5", "space_group": "Immm", "property": "relaxed structure and formation energy", "method": {"name": "r²SCAN", "program": "dft", "known_error": "On alloys and other crystals with few anions or none in our tests, it missed measured formation enthalpies by 0.05 eV per atom and volumes by 1.5% on average. Its competing phases and elements may have used any of our builds. Put on one zero, their energies agreed within 0.13 meV per atom in nine of ten, but about one magnetic run in fifty ended in another state."}, "notes": ["The hull is built from a list of measured and predicted phases of these elements, in the same method. Most of those were relaxed by a learned potential and then loosely by DFT, which in a few left the potential's cell as it was.", "In our tests the cohesive energies of 22 transition metals missed by 0.4 eV per atom on average, and a compound carries its elements' errors in proportion.", "The states at the Fermi level are averaged over about 0.1 eV.", "A label such as Zr1 counts that element's sites, in the structure's order.", "The formation energy is relative to ω-Zr (lower in r²SCAN than its usual form), fcc Ag and hcp Zn.", "Our list of phases has no other structure of this formula, so none was compared."], "values": {"formation_energy_eV_per_atom": -0.249, "energy_above_hull_meV_per_atom": 40, "cohesive_energy_eV_per_atom": 3.95, "band_gap_eV": 0.0, "states_at_fermi_level_per_eV_per_atom": 0.58, "unenhanced_sommerfeld_coefficient_mJ_per_K2_per_mol_of_atoms": 1.36, "density_g_per_cm3": 7.27, "volume_Å3_per_atom": 18.7, "magnetic_order": "none", "dimensions_of_bonding": 3, "is_polar": false, "nearest_neighbours_Å": {"Zr–Zn": 2.87, "Zr–Ag": 2.92}, "neighbours": {"Zr1": "6 Zn (4 at 2.87 and 2 at 2.88 Å), 2 Ag at 2.92 Å and 6 Zr (1 at 3.25, 4 at 3.37 and 1 at 3.43 Å)", "Zr2": "7 Zn (1 at 2.87, 2 at 2.88 and 4 at 2.91 Å), 1 Ag at 2.94 Å and 6 Zr (3 at 3.30, 2 at 3.37 and 1 at 3.38 Å)", "Ag": "8 Zr (4 at 2.92 and 4 at 2.94 Å) and 6 Zn (4 at 3.30 and 2 at 3.34 Å)", "Zn1": "8 Zr (4 at 2.87 and 4 at 2.91 Å), 2 Ag at 3.34 Å and 4 Zn at 3.35 Å", "Zn2": "8 Zr (2 at 2.87 and 6 at 2.91 Å) and 2 Ag at 3.30 Å", "Zn3": "8 Zr (2 at 2.87 and 6 at 2.88 Å) [cube]"}, "shortest_distances_of_other_pairs_Å": {"Zn–Zn": 3.34}, "lowest_mixture_of_other_formulas": [{"formula": "ZrZn", "space_group": "Pm-3m", "share_of_atoms": 0.833, "formation_energy_eV_per_atom": -0.322, "structure_is_from": "the Materials Project"}, {"formula": "ZrAg", "space_group": "P4/nmm", "share_of_atoms": 0.167, "formation_energy_eV_per_atom": -0.123, "structure_is_from": "the Materials Project"}], "energy_above_that_mixture_meV_per_atom": 40}, "structure": {"cell": {"a": 4.729, "b": 6.682, "c": 14.199}, "sites": [["Zr", "4g", 0, 0.2566, 0], ["Zr", "8l", 0, 0.247, 0.331], ["Ag", "2b", 0, 0.5, 0.5], ["Zn", "2c", 0.5, 0.5, 0], ["Zn", "4i", 0, 0, 0.1625], ["Zn", "4j", 0.5, 0, 0.3327]], "relaxed_in": "r²SCAN", "before_relaxation": {"source": "a calculated one from the Alexandria database", "space_group": "Immm", "cell": {"a": 4.757, "b": 6.72, "c": 14.272}, "sites": [["Zr", "4g", 0, 0.2575, 0], ["Zr", "8l", 0, 0.2466, 0.3309], ["Ag", "2b", 0, 0.5, 0.5], ["Zn", "2c", 0.5, 0.5, 0], ["Zn", "4i", 0, 0, 0.1622], ["Zn", "4j", 0.5, 0, 0.3325]]}}, "notes_on_the_results": {"notes": ["DFT reaches this structure both by itself and after a learned potential has taken the relaxation's first steps. No distortion of lower symmetry was looked for, except any that an order of spins or orbitals brings, so the crystal may be unstable against one.", "No lower state came from starting with parallel or opposed spins."]}, "run_times": {"relaxation_and_ground_state": ["The learned potential PET-MAD, first guess at the structure, which DFT may not use (12 atoms): 12 s on 4 vCPUs (AMD EPYC).", "r²SCAN single point, 9 runs (12 atoms): from 9 s (144 k-points, light settings) to 30 s (144 k-points, spin-polarised, light settings) on 4 vCPUs, summing to 3.1 min.", "r²SCAN single point, 3 runs: from 10 s (12 atoms, 432 k-points) to 18 s (24 atoms, 72 k-points, spin-polarised, light settings) on 16 vCPUs (AMD EPYC), summing to 39 s.", "r²SCAN relaxation, 2 runs (12 atoms): 10 s (200 k-points, 4 steps) and 18 s (192 k-points, 6 steps) on 16 vCPUs (AMD EPYC).", "r²SCAN relaxation (12 atoms, 64 k-points, 4 steps): 17 s on 4 vCPUs (Intel Xeon).", "r²SCAN single point with band energies (12 atoms, 192 k-points, bands at 175 k-points): 15 s on 16 vCPUs (AMD EPYC).", "Together these used 36 vCPU-minutes."]}}